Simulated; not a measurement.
{"material": "amorphous Hf₅₁Al₂₀Y₁₅La₁₄ oxide", "nominal_atomic_percent": {"Al": 7.26, "Hf": 18.51, "La": 5.08, "O": 63.7, "Y": 5.44}, "how_its_cells_were_made": "The learned potential PET-MAD-S 1.6 cooled 6 melts of about 101 atoms (starting temperature 4100 to 4500 K) at 90 to 99 K/ps, with its pressure corrected to DFT's, to 45% of their starting temperature, and then to 300 K in a few ps. VASP, in r²SCAN+rVV10 without spin, then relaxed each glass's atoms and volume at 0 K. Springs kept the hot anions from pairing. So fast a quench leaves more disorder than a real glass has, and the composition may really crystallise or unmix.", "cell": "Number 1 of 6. One cell's values scatter about the glass's.", "atoms_in_the_cell": {"Al": 7, "Hf": 19, "La": 5, "O": 65, "Y": 6}, "structure": {"method": "A learned potential's quench, last relaxed in r²SCAN+rVV10 by our DFT code.", "cubic_cell_side_angstrom": 10.992, "positions_angstrom": {"Al": [[0.51, 8.51, 3.61], [4.52, 0.31, 6.26], [1.11, 1.11, 10.07], [9.93, 2.75, 8.22], [9.56, 2.03, 4.43], [0.55, 3.21, 2.69], [3.69, 6.04, 0.25]], "Hf": [[0.1, 4.57, 10.72], [4.99, 0.73, 1.51], [2.13, 3.4, 8.45], [2.87, 7.68, 5.64], [2.09, 9.49, 0.66], [0.72, 7.1, 8.73], [6.44, 0.39, 4.13], [3.09, 3.09, 0.84], [5.85, 3.8, 2.57], [3.0, 10.36, 3.91], [5.1, 4.46, 8.57], [9.19, 10.7, 8.75], [5.73, 5.94, 5.08], [9.31, 10.34, 5.62], [7.57, 9.84, 0.45], [8.96, 4.6, 2.86], [6.46, 8.82, 6.32], [7.0, 6.02, 0.5], [10.07, 7.89, 0.55]], "La": [[3.36, 3.16, 4.77], [7.52, 2.49, 10.44], [8.15, 6.4, 8.08], [4.37, 8.3, 8.87], [10.67, 5.14, 5.8]], "O": [[5.99, 2.64, 8.59], [3.65, 5.86, 4.71], [1.32, 9.96, 2.97], [3.29, 9.83, 10.11], [9.06, 4.18, 7.42], [1.17, 4.19, 4.05], [10.13, 6.29, 10.17], [5.19, 5.73, 1.27], [6.57, 8.11, 8.22], [9.95, 2.53, 2.82], [5.19, 2.75, 0.85], [1.87, 2.29, 2.21], [6.04, 7.53, 3.81], [6.49, 8.03, 0.36], [8.94, 3.64, 4.81], [7.96, 10.07, 7.19], [9.69, 6.06, 3.94], [2.16, 9.59, 5.67], [8.96, 8.95, 10.02], [6.85, 5.11, 9.75], [1.18, 7.1, 4.6], [3.38, 8.34, 3.74], [7.56, 9.67, 4.69], [3.8, 4.04, 2.6], [3.21, 7.55, 0.97], [8.54, 1.62, 7.97], [1.23, 5.16, 9.02], [5.57, 3.87, 4.63], [0.52, 2.99, 7.25], [8.9, 9.11, 1.73], [4.77, 10.47, 7.74], [0.78, 10.84, 0.18], [9.73, 3.42, 9.91], [2.31, 1.29, 8.65], [4.25, 6.04, 9.6], [8.2, 1.08, 4.93], [8.54, 0.42, 10.57], [0.49, 7.67, 2.02], [0.84, 8.26, 10.38], [10.04, 8.92, 4.45], [2.28, 5.06, 0.66], [6.24, 5.01, 6.96], [3.54, 3.99, 7.2], [10.51, 10.0, 7.28], [4.8, 7.56, 6.34], [2.31, 7.51, 7.64], [5.99, 0.19, 10.78], [10.78, 1.07, 8.87], [3.72, 10.1, 1.87], [6.36, 10.24, 2.24], [10.36, 6.91, 7.36], [3.73, 3.39, 9.75], [6.62, 1.88, 2.72], [1.28, 2.85, 10.48], [3.34, 1.14, 0.31], [5.77, 1.44, 5.83], [2.98, 0.99, 5.73], [5.02, 10.07, 5.08], [8.71, 6.51, 1.47], [10.83, 4.57, 1.7], [7.59, 4.12, 1.27], [4.33, 1.01, 3.46], [10.68, 0.93, 5.26], [7.52, 7.15, 5.84], [7.1, 5.31, 3.41]], "Y": [[1.14, 0.43, 6.88], [4.41, 0.93, 9.38], [8.27, 7.73, 3.6], [2.17, 6.0, 2.92], [4.98, 8.3, 2.16], [7.29, 2.93, 6.51]]}}, "density": {"method": "The volume that VASP's r²SCAN+rVV10 gave after the learned potential's quench.", "known_error": "It was 4% from the measured density (root mean square) in 45 oxide glasses and dense films.", "g_per_cm3": 7.31}, "thermal_conductivity": {"method": "Calculated by the harmonic theory of Allen and Feldman, in r²SCAN+rVV10 without spin, by our plane-wave PAW DFT code. That relaxed the cell's atoms again at its volume, to 0.003 eV/Å, and found its force constants by perturbation theory, at 500 eV and Γ. They were interpolated to 4×4×4 wavevectors, with the long-ranged forces of the Born charges. A mode's diffusivity sums its couplings to the others by the heat flux, and we gave that sum's delta function a Gaussian's standard deviation of 1.1 meV, which is four spacings of the lower half of the modes. The modes have Bose–Einstein statistics, and the structure is frozen at every temperature. Anharmonicity, the long free paths of sound waves, any electrons' heat and a film's interfaces are left out.", "known_error": "It usually reads low, and it failed its check on films. For about 55 bulk oxide glasses at room temperature, it gave a median 0.8 of the measured value, and 0.65 to 1.1 for eight in ten. About a quarter of those were measured as diffusivities, which we multiplied by our own heat capacities. For 19 oxide and nitride films the median was 0.8 too, but that range was 0.5 to 1.6, and it predicted the changes between one laboratory's films no better than assuming none. In–Zn and In–Ga–Zn oxides read 0.45 to 0.75, and no oxide of Hf or Zr could be checked. Other temperatures are nearly unchecked, and the cold values can be much lower still, as Si₃N₄'s was at 100 K.", "at_300_k_w_per_m_k": 0.746, "along_x_y_and_z_at_300_k_w_per_m_k": [0.785, 0.751, 0.702], "by_temperature_w_per_m_k": {"100 K": 0.367, "150 K": 0.507, "200 K": 0.614, "250 K": 0.691, "300 K": 0.746, "400 K": 0.815, "500 K": 0.853, "600 K": 0.875}}, "dielectric_response": {"method": "Perturbation theory in r²SCAN+rVV10 by our DFT code, on a shifted 2×2×2 mesh, with the ions' part from the harmonic modes at Γ. One soft mode can dominate that part in a cell.", "known_error": "These weren't themselves checked against measurements. In 356 oxide cells both constants were a median 2% above those of a method in VASP, whose static constant erred by about 25% against measured oxides. That one was 1.6 to 1.8 times too high for five of nine films with much La or Zr, and only 0.4 to 0.6 of the four highest measured constants, those of Nb₂O₅, SrTa₂O₆, LaLuO₃ and a bismuth borate.", "electronic_dielectric_constant": 3.96, "static_dielectric_constant": 17.1, "mean_born_charges_e": {"Al": 2.78, "Hf": 4.69, "La": 4.18, "O": -2.35, "Y": 3.87}}, "run_times": ["r²SCAN+rVV10 relaxation, perturbation theory with a field and Allen–Feldman sums in our DFT code (102 atoms): 801 s on 16 vCPUs (AMD EPYC)."]}